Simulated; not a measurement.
{"guest": "Ir", "face": "NiAl(110)", "about": "Ir in place of Ni, from the face inwards. That bears on whether it gathers at the face of a growing film of NiAl, or is buried in it. The face was cut from the crystal with a = 2.88 Å, with Al and Ni outermost.", "method": "Plane-wave PAW DFT in VASP 6.6.1, with its usual datasets at 450 eV. rev-vdW-DF2 made the structures, from the proposals of the learned potential PET-MAD. RPBE, BEEF-vdW and r²SCAN+rVV10 are single points on those, with all lengths scaled to each one's own lattice. The face is an ideal one, in a small cell with no other defect, and energies are electronic unless they say otherwise. The slab is Al36Ni36, 10.3 Å thick with its lowest 24 atoms held, in a cell of 0.70 nm² by 23.7 Å. Its k-mesh is 3×3 for structures and 4×4 shifted for energies, which are extrapolated from a Gaussian smearing of 0.2 eV, and have a dipole correction. The slab's runs have no spin, and each state was tested for a magnet from one start in rev-vdW-DF2. Against rev-vdW-DF2's, lengths are +1.3% in RPBE, +0.7% in BEEF-vdW, -0.7% in r²SCAN+rVV10. The guest is counted from solid Ir, and the atom that it replaces from ferromagnetic solid Ni, which needn't be in equilibrium with this compound.", "search": "One Ni atom was replaced in each of 3 of its planes. At each site, PET-MAD relaxed 32 starts up to 1.5 Å off the site, and DFT the lowest one or two that stayed within 2.4 Å of it and left the other atoms on theirs. Any structure in which whole planes of the film had slid was set aside, even if lower, since these values are for the unfaulted film. The guest may be lower between the atoms, on top of the face, or where a neighbour has filled the site, none of which is sought here, and nor is any barrier.", "known_errors": ["Our check against measurements, mostly quoted ones, had only lone atoms in pure metals, with no halogen and only two on a lattice site. It added the interstitials' zero-point energies. For the deepest H's energy against the enthalpy of solution in the bulk, in 14 cases (H), rev-vdW-DF2 was off by a mean 0.11 eV (24% of their mean size), and by 21% in the changes between them, which met our mark. The first figure is 42% in RPBE, 52% in BEEF-vdW and 23% in r²SCAN+rVV10. For the face's state against the deepest, beside the enthalpy of segregation, in 15 cases (C, S, Si and H), rev-vdW-DF2 was off by a mean 0.29 eV (23% of their mean size), and by 56% in the changes between them, which missed our mark. The first figure is 25% in RPBE, 25% in BEEF-vdW and 30% in r²SCAN+rVV10. Those on a lattice site were off by 0.70 eV (50%) and 0.75 eV (79%), against measurements that we had marked beforehand as weak.", "In random samples, the differences between a case's states and tops moved by a mean 0.01 eV (1% of their mean size) and at most 0.10 eV, in 174 cases, with two more k-points each way in rev-vdW-DF2. Lone atoms' formation energies then moved by a mean 0.01 eV (1% of their mean size) and at most 0.14 eV, in 171 cases. The Bader charges' grid wasn't tested.", "Our DFT code, a second code with its own datasets, differed on the energies between states and tops by a mean 0.02 eV (1% of their mean size) and at most 0.14 eV, in 122 cases, and in r²SCAN+rVV10 by a mean 0.02 eV (1% of their mean size) and at most 0.15 eV, in 122 cases. It didn't repeat the formation energies.", "On lattice sites, a larger slab moved those differences in rev-vdW-DF2 by a mean 0.11 eV (13% of their mean size) and at most 0.53 eV, in 18 cases, and the formation energies by a mean 0.09 eV (5% of their mean size) and at most 0.59 eV, in 20 cases.", "Between the atoms, a larger slab moved those differences in rev-vdW-DF2 by a mean 0.08 eV (4% of their mean size) and at most 0.37 eV, in 9 cases, and the formation energies by a mean 0.05 eV (4% of their mean size) and at most 0.20 eV, in 9 cases.", "With three times the starts, on the same potential, 1 of 119 states and 1 of 15 tops were new or over 0.05 eV lower."], "sites": [{"site_under_the_outermost_atoms_Å": 0.2, "the_guest_lies": "in the site", "formation_energy_eV": {"rev-vdW-DF2": -0.53, "RPBE": -0.63, "BEEF-vdW": -0.58, "r²SCAN+rVV10": -0.74, "range": "0.21 eV, 34% of their mean size", "signs": "agree"}, "energy_over_that_at_4.2_Å_eV": {"rev-vdW-DF2": -0.15, "RPBE": -0.17, "BEEF-vdW": -0.17, "r²SCAN+rVV10": -0.21, "range": "0.06 eV, 34% of their mean size", "signs": "agree"}, "in_rev-vdW-DF2": {"move_off_the_site_Å": 0.06, "height_over_the_clean_face's_outermost_atoms_Å": -0.14, "nearest_neighbours_Å": {"Al": [2.47, 2.47, 2.53, 2.53, 2.54, 2.54], "Ni": [2.88, 2.88, 2.9, 2.9]}, "bader_charge_e": -2.79, "largest_move_of_a_film_atom_Å": 0.06, "it_and_its_neighbours_Å": "Ir 0.00 0.00 -0.14; Al 0.48 -1.36 -2.14; Al -0.48 1.36 -2.14; Al 2.43 -0.68 0.05; Al -2.43 0.68 0.05; Al -1.46 -2.06 0.05; Al 1.46 2.06 0.05; Ni -1.94 -0.69 -2.14; Ni 1.94 0.69 -2.14; Ni -0.97 2.73 -0.19; Ni 0.97 -2.73 -0.19"}}, {"site_under_the_outermost_atoms_Å": 2.1, "the_guest_lies": "in the site", "formation_energy_eV": {"rev-vdW-DF2": -0.4, "RPBE": -0.46, "BEEF-vdW": -0.42, "r²SCAN+rVV10": -0.55, "range": "0.15 eV, 33% of their mean size", "signs": "agree"}, "energy_over_that_at_4.2_Å_eV": {"rev-vdW-DF2": -0.02, "RPBE": 0.0, "BEEF-vdW": 0.0, "r²SCAN+rVV10": -0.01, "range": "0.02 eV, of values near zero", "signs": "too near zero to tell"}, "in_rev-vdW-DF2": {"move_off_the_site_Å": 0.01, "height_over_the_clean_face's_outermost_atoms_Å": -2.13, "nearest_neighbours_Å": {"Al": [2.53, 2.53, 2.54, 2.54, 2.54, 2.54, 2.64, 2.64], "Ni": [2.83, 2.83, 2.87, 2.87, 2.88, 2.88]}, "bader_charge_e": -2.94, "largest_move_of_a_film_atom_Å": 0.06, "it_and_its_neighbours_Å": "Ir 0.00 0.00 -2.13; Al 0.49 -1.38 -4.20; Al -0.49 1.39 -4.20; Al -1.46 -2.07 -2.10; Al 1.46 2.07 -2.10; Al 2.44 -0.69 -2.10; Al -2.44 0.69 -2.10; Al 0.49 -1.39 0.05; Al -0.49 1.39 0.05; Ni 1.93 0.67 -0.17; Ni -1.93 -0.67 -0.17; Ni -1.92 -0.68 -4.15; Ni 1.92 0.68 -4.15; Ni 0.96 -2.72 -2.14; Ni -0.96 2.72 -2.14"}}, {"site_under_the_outermost_atoms_Å": 4.2, "the_guest_lies": "in the site", "formation_energy_eV": {"rev-vdW-DF2": -0.38, "RPBE": -0.46, "BEEF-vdW": -0.41, "r²SCAN+rVV10": -0.54, "range": "0.16 eV, 36% of their mean size", "signs": "agree"}, "in_rev-vdW-DF2": {"move_off_the_site_Å": 0.02, "height_over_the_clean_face's_outermost_atoms_Å": -4.14, "nearest_neighbours_Å": {"Al": [2.54, 2.54, 2.54, 2.54, 2.55, 2.55, 2.56, 2.56], "Ni": [2.86, 2.86, 2.88, 2.88, 2.88, 2.88]}, "bader_charge_e": -3.09, "largest_move_of_a_film_atom_Å": 0.08, "it_and_its_neighbours_Å": "Ir 0.00 0.00 -4.14; Al 1.46 2.08 -4.15; Al -1.46 -2.08 -4.15; Al 2.45 -0.70 -4.15; Al -2.45 0.70 -4.15; Al 0.49 -1.39 -6.22; Al -0.49 1.39 -6.22; Al -0.49 1.38 -2.05; Al 0.49 -1.38 -2.05; Ni 1.91 0.67 -2.13; Ni -1.91 -0.67 -2.13; Ni 1.91 0.67 -6.18; Ni -1.91 -0.67 -6.18; Ni 0.96 -2.72 -4.13; Ni -0.96 2.72 -4.13"}}], "run_times": ["rev-vdW-DF2 single points on a crystal at several volumes in VASP, 3 runs (1 to 2 atoms): 356 to 381 s each on 16 vCPUs (AMD EPYC).", "RPBE single points on a crystal at several volumes in VASP, 3 runs (1 to 2 atoms): 28 to 41 s each on 16 vCPUs (AMD EPYC).", "BEEF-vdW single points on a crystal at several volumes in VASP, 3 runs (1 to 2 atoms): 226 to 385 s each on 16 vCPUs (AMD EPYC, Intel Xeon).", "r²SCAN+rVV10 single points on a crystal at several volumes in VASP, 3 runs (1 to 2 atoms): 80 to 106 s each on 16 vCPUs (AMD EPYC).", "a search with the learned potential PET-MAD, 4 runs (72 atoms): 44 to 65 s each on 16 vCPUs (AMD EPYC).", "rev-vdW-DF2 relaxation of a slab in VASP, with the learned potential PET-MAD choosing the steps, 5 runs (72 atoms): 704 to 895 s each on 16 vCPUs (AMD EPYC).", "rev-vdW-DF2 single point on a slab in VASP, with Bader's charges by critic2, 4 runs (72 atoms): 396 to 488 s each on 16 vCPUs (AMD EPYC, Intel Xeon).", "RPBE, BEEF-vdW and r²SCAN+rVV10 single points on a slab in VASP, 4 runs (72 atoms): 2,386 to 4,227 s each on 16 vCPUs (AMD EPYC, Intel Xeon).", "rev-vdW-DF2 test for spin in VASP, 4 runs (72 atoms): 1,270 to 1,585 s each on 16 vCPUs (AMD EPYC, Intel Xeon)."]}